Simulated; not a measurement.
{"property": "core-level binding energies and their shifts (XPS)", "surface": "α-cristobalite SiO₂(101) with 4.9 single silanols per nm²", "species": "What this step leaves on the surface.", "step": "Oxidant's insertion, on α-cristobalite SiO₂(101) with 4.9 single silanols per nm²: first Ti(C₅Me₅)(OMe)₃ binds at O–H and loses OMe as MeOH; and in this step O₃ adds across a C–C bond of the grafted group's C₅Me₅", "equation": "O–Ti(C₅Me₅)(OMe)₂* + O₃ → O–Ti(OMe)₂(C₅Me₅O₃)*", "notation": "A star marks what is bound to the surface. The atoms before a grafted atom count the surface's hydrogens that its ligands have taken, and it may be bonded to more. C₅Me₅ is pentamethylcyclopentadienyl and OMe is methoxo.", "molecules": ["Ti(C₅Me₅)(OMe)₃, trimethoxo(pentamethylcyclopentadienyl)titanium", "O₃, ozone"], "structure_from": "r²SCAN+rVV10 in our DFT code relaxed it, after a search with a learned potential. In that functional the step's energy is -0.97 eV, where a negative one is downhill. That doesn't show that the step occurs, and the product may have lower forms.", "slab": "The slab was cut from the bulk crystal, with two sheets of tetrahedra. Its lowest layers are held at the bulk's places, and their cut bonds are capped with H. Its top was annealed with the learned potential PET-MAD-S 1.6, and r²SCAN+rVV10 then chose among several forms. Here its cell has 69 O, 32 Si, 36 H, Ti and 12 C in all, on 1.63 nm², which makes 0.61 of the added species per nm².", "definition": "A binding energy is the energy that takes one electron out of that atom's core shell, with the other electrons relaxed and the nuclei held, as in the main line of an X-ray photoelectron spectrum (XPS). It counts from the clean face's vacuum level, with the substrate's own lines held where they are on the clean face, as spectra are aligned in practice. A measured spectrum counts from the sample's Fermi level, and so lies several eV lower, so it's the distances between the lines here, the substrate's included, that compare with one. A shift is this line less the other, so that a positive one is a higher binding energy. Its initial-state part is the change in the depth of the shell's Kohn–Sham level without a hole, and its final-state part is the rest, which is negative where the hole is better screened. Satellites, multiplets and vibrations are left out.", "method": "Plane-wave PAW DFT in VASP 6.6.1, in r²SCAN, HSE06 and PBEsol, all on that one structure, with a cutoff of 450 eV, real-space projectors, Gaussian smearing of 0.05 eV, the Γ point, and the Coulomb kernel cut off across the vacuum. The PAW files are O, Si_GW, H, Ti_sv and C. Each energy is the difference of two self-consistent total energies, with and without the hole (ΔSCF). The hole is spherical and has no spin, and the rest of the core is frozen. The runs have no spin. The electron leaves the slab. Our own classical correction turns the thin slab, with a hole in every cell, into a thick solid with one hole. It treats the hole as a charge in a layered dielectric (after Komsa and Pasquarello, Phys. Rev. Lett. 110, 095505, 2013), whose permittivity is the slab's own answer to a field in r²SCAN. With a hole the bands' fillings are held, with few or no empty bands, so VASP's warnings of too few bands and of their order are expected. The energy is minimised until a step gains under 3 meV, or for at most 16 steps (twice, if those still gain over 30), in PBEsol from the ground state's orbitals, and then in each other functional from the last one's. That aims at the state which grows out of the ground state, though where the hole pulls an empty level down, electrons can drift into it. Charges are Bader's, from critic2, and count the hole's own. They're only a rough guide to a shift, since a hole makes its atom's basin swell, and the border between two atoms of one element moves easily. So a species' gain of Bader electrons overstates what the hole draws from the slab, most of all where its atom is bonded to the surface. A bond here is a distance within about 0.4 Å of the sum of two covalent radii.", "scale": "The calculation gives only differences, so each functional is made to match one measured line of each element, which no shift depends on: Ti 2p3/2 at 453.8 eV from the Fermi level in titanium (as given by the X-Ray Data Booklet), with HSE06 made to match r²SCAN on TiCl4 gas instead; O 1s at 539.9 eV in H2O gas (as given by Ozaki et al., 2016); C 1s at 290.84 eV in CH4 gas (as given by Wang and Chong, 2025); Si 2p3/2 at 107.1 eV in SiH4 gas (our estimate from the 107.3 eV that Ozaki et al., 2016 give for Si 2p, which we take for the doublet's centre). ", "known_errors": "Our lab check was on OH, water and small molecules on oxides, half of them on TiO₂. r²SCAN missed 14 measured shifts between two lines of one element in one sample by 0.30 eV on average, or 11% of their mean size (HSE06 by 0.31 eV and PBEsol by 0.29 eV), and by 1.1 at most, and had the right sign in 14 of the 14 of 0.2 eV or more. It missed 4 distances between lines of unlike elements by 0.34 eV on average, or 0.16% (HSE06 by 0.26 eV and PBEsol by 0.53 eV), and by 0.5 at most. That met our own marks. It had no case like this one, with such a species on this sort of substrate, so these values' errors may be larger. A transition metal's own line in a compound is less sure: r²SCAN missed 6 measured shifts of Ti, Cr, Fe and Co between gases by 0.45 eV on average, or 18% (HSE06 by 0.30 eV). The scale of Ti is set in a metallic crystal, and carries over to other materials less well. On such scales r²SCAN's binding energies of gases were off from measurements by -0.1 to +0.1 eV for Sn, -1.2 to -0.3 eV for Ti, -1.1 to -0.3 eV for Cr, +0.3 to +0.4 eV for Fe and +0.2 to +0.9 eV for Co (at most 0.3%), and no other element was tested. A distance between such a line and another element's has that error too, and shifts between like compounds should be surer. On the molecules by which we chose the PAW files, r²SCAN's shifts differed on average from those of all-electron PySCF, whose whole core relaxes, by 0.09 eV for Ti (3%; 3 molecules; 0.10 eV in the final-state part alone), 0.03 eV for O (2%; 8 molecules; 0.05 eV in the final-state part alone), 0.05 eV for C (1%; 10 molecules; 0.03 eV in the final-state part alone) and 0.18 eV for Si (7%; 6 molecules; 0.11 eV in the final-state part alone). In tests on a few insulators and semiconductors, a line moved by 0.03 eV on average and 0.16 at most with the holes twice as far apart, at the same coverage (21 holes, in PBEsol); by 0.03 eV on average and 0.10 at most with a thicker slab (9 holes, in PBEsol); by 0.01 eV on average and 0.08 at most with a finer k-mesh (15 holes, in PBEsol); by 0.03 eV on average and 0.13 at most with a cutoff of 600 eV and exact projectors (9 holes, in r²SCAN). Between our thin slabs of one compound, the distance of the substrate's own lines from each other varies by up to about 0.4 eV (0.7 in SrTiO₃). No shift of a surface species from a free molecule was checked against measurements, and such a one also has the error of the face's vacuum level. The lines are for this coverage, and include the field of the species in the other cells. In three PBEsol tests outside metals, a quarter of the coverage moved a line by 0.14 to 0.37 eV, or 14 to 27% of the species' change to the vacuum level. A line also depends on its structure: bonds 0.02 Å shorter moved one molecule's Hf 4f by 0.22 eV.", "substrate": {"about": "Its own lines are of a hole on one atom near the clean slab's middle, which is only 4 Å under its outermost atoms, moved by their initial-state shifts to the mean of that element's atoms there.", "binding_energy_eV": {"Si 2p3/2": {"r²SCAN": 108.64, "HSE06": 108.69, "PBEsol": 108.4}, "O 1s": {"r²SCAN": 537.97, "HSE06": 537.95, "PBEsol": 537.94}}, "electronic_permittivity_in_the_slab's_middle_in_r²SCAN": 2.2, "change_of_the_vacuum_level_from_the_clean_face's_in_r²SCAN_eV": -0.51}, "lines": [{"line": "Ti 2p3/2", "atom": "Ti1", "which_is": "Ti in C12H21O5Ti, bonded to 2 O and 3 C, and to O of the surface", "atoms_like_it_with_itself": 1, "bond_lengths_ang": {"O": [1.83, 1.83], "C": [2.18, 2.36, 2.65], "surface O": [1.82]}, "height_over_the_clean_face's_outermost_heavy_atom_ang": 1.5, "binding_energy_eV": {"r²SCAN": 462.37, "HSE06": 462.32, "PBEsol": 462.09}, "shifts": [{"from": "free Ti(C5Me5)(OMe)3's Ti bonded to 3 O and 5 C", "eV": {"r²SCAN": 0.9, "HSE06": 0.85, "PBEsol": 0.85}, "initial-state_part_in_r²SCAN_eV": 1.51, "final-state_part_in_r²SCAN_eV": -0.61}], "in_r²SCAN": {"bader_charge_without_and_with_the_hole_e": [2.09, 1.82], "species'_gain_of_bader_electrons_with_the_hole": 0.25, "correction_for_the_hole's_images_already_included_eV": 2.27}}, {"line": "O 1s", "atom": "O2", "which_is": "O in C12H21O5Ti, bonded to C and Ti", "atoms_like_it_with_itself": 2, "bond_lengths_ang": {"C": [1.41], "Ti": [1.83]}, "hydrogen_bonds": ["accepted from O, 1.69 Å from the H"], "height_over_the_clean_face's_outermost_heavy_atom_ang": 1.6, "binding_energy_eV": {"r²SCAN": 537.15, "HSE06": 537.11, "PBEsol": 537.26}, "shifts": [{"from": "the substrate's own line", "eV": {"r²SCAN": -0.83, "HSE06": -0.84, "PBEsol": -0.68}, "initial-state_part_in_r²SCAN_eV": 0.15, "final-state_part_in_r²SCAN_eV": -0.98}, {"from": "free Ti(C5Me5)(OMe)3's O bonded to C and Ti", "eV": {"r²SCAN": 0.92, "HSE06": 0.92, "PBEsol": 0.9}, "initial-state_part_in_r²SCAN_eV": 1.58, "final-state_part_in_r²SCAN_eV": -0.66}], "in_r²SCAN": {"bader_charge_without_and_with_the_hole_e": [-1.18, -0.72], "species'_gain_of_bader_electrons_with_the_hole": 0.14, "range_of_the_like_atoms'_initial-state_shifts_from_this_one_eV": [0.0, 0.08], "correction_for_the_hole's_images_already_included_eV": 2.26}}, {"line": "C 1s", "atom": "C3", "which_is": "C in C12H21O5Ti, bonded to 3 H and O", "atoms_like_it_with_itself": 2, "bond_lengths_ang": {"H": [1.09, 1.09, 1.09], "O": [1.41]}, "height_over_the_clean_face's_outermost_heavy_atom_ang": 2.3, "binding_energy_eV": {"r²SCAN": 291.83, "HSE06": 291.88, "PBEsol": 291.75}, "shifts": [{"from": "free Ti(C5Me5)(OMe)3's C bonded to 3 H and O", "eV": {"r²SCAN": 0.38, "HSE06": 0.41, "PBEsol": 0.34}, "initial-state_part_in_r²SCAN_eV": 0.96, "final-state_part_in_r²SCAN_eV": -0.58}], "in_r²SCAN": {"bader_charge_without_and_with_the_hole_e": [0.48, -0.58], "species'_gain_of_bader_electrons_with_the_hole": 0.1, "range_of_the_like_atoms'_initial-state_shifts_from_this_one_eV": [0.0, 0.12], "correction_for_the_hole's_images_already_included_eV": 2.29}}, {"line": "O 1s", "atom": "O4", "which_is": "O in C12H21O5Ti, bonded to O and C", "atoms_like_it_with_itself": 2, "bond_lengths_ang": {"O": [1.43], "C": [1.46]}, "height_over_the_clean_face's_outermost_heavy_atom_ang": 3.6, "doubt": "Its energy was slow to settle, probably as electrons drifted into a level that the hole pulls down. So every functional's value may include some or all of that transfer, and a measured line may be split, or lie higher. ", "binding_energy_eV": {"r²SCAN": 538.81, "HSE06": 538.97, "PBEsol": 538.84}, "shifts": [{"from": "the substrate's own line", "eV": {"r²SCAN": 0.84, "HSE06": 1.02, "PBEsol": 0.9}, "initial-state_part_in_r²SCAN_eV": 1.58, "final-state_part_in_r²SCAN_eV": -0.74}, {"from": "free O3's O bonded to O", "eV": {"r²SCAN": -2.94, "HSE06": -2.78, "PBEsol": -2.94}, "initial-state_part_in_r²SCAN_eV": -1.01, "final-state_part_in_r²SCAN_eV": -1.93}], "in_r²SCAN": {"bader_charge_without_and_with_the_hole_e": [-0.52, -0.29], "species'_gain_of_bader_electrons_with_the_hole": 0.09, "range_of_the_like_atoms'_initial-state_shifts_from_this_one_eV": [0.0, 0.16], "correction_for_the_hole's_images_already_included_eV": 2.34}}, {"line": "O 1s", "atom": "O5", "which_is": "O in C12H21O5Ti, bonded to 2 O", "atoms_like_it_with_itself": 1, "bond_lengths_ang": {"O": [1.43, 1.43]}, "height_over_the_clean_face's_outermost_heavy_atom_ang": 4.5, "doubt": "Its energy was slow to settle, probably as electrons drifted into a level that the hole pulls down. So every functional's value may include some or all of that transfer, and a measured line may be split, or lie higher. ", "binding_energy_eV": {"r²SCAN": 540.15, "HSE06": 540.33, "PBEsol": 540.17}, "shifts": [{"from": "the substrate's own line", "eV": {"r²SCAN": 2.18, "HSE06": 2.38, "PBEsol": 2.23}, "initial-state_part_in_r²SCAN_eV": 2.88, "final-state_part_in_r²SCAN_eV": -0.7}, {"from": "free O3's O bonded to 2 O", "eV": {"r²SCAN": -7.15, "HSE06": -7.19, "PBEsol": -7.08}, "initial-state_part_in_r²SCAN_eV": -4.72, "final-state_part_in_r²SCAN_eV": -2.43}], "in_r²SCAN": {"bader_charge_without_and_with_the_hole_e": [-0.06, 0.03], "species'_gain_of_bader_electrons_with_the_hole": 0.09, "correction_for_the_hole's_images_already_included_eV": 2.35}}, {"line": "C 1s", "atom": "C6", "which_is": "C in C12H21O5Ti, bonded to O and 3 C", "atoms_like_it_with_itself": 2, "bond_lengths_ang": {"O": [1.46], "C": [1.51, 1.53, 1.58]}, "height_over_the_clean_face's_outermost_heavy_atom_ang": 2.6, "binding_energy_eV": {"r²SCAN": 291.9, "HSE06": 292.11, "PBEsol": 291.93}, "shifts": [{"from": "free Ti(C5Me5)(OMe)3's C bonded to 3 C and Ti", "eV": {"r²SCAN": 2.34, "HSE06": 2.4, "PBEsol": 2.24}, "initial-state_part_in_r²SCAN_eV": 2.52, "final-state_part_in_r²SCAN_eV": -0.18}], "in_r²SCAN": {"bader_charge_without_and_with_the_hole_e": [0.42, -0.55], "species'_gain_of_bader_electrons_with_the_hole": 0.09, "range_of_the_like_atoms'_initial-state_shifts_from_this_one_eV": [0.0, 0.1], "correction_for_the_hole's_images_already_included_eV": 2.3}}, {"line": "C 1s", "atom": "C7", "which_is": "C in C12H21O5Ti, bonded to 3 C and Ti", "atoms_like_it_with_itself": 1, "bond_lengths_ang": {"C": [1.46, 1.51, 1.53], "Ti": [2.18]}, "height_over_the_clean_face's_outermost_heavy_atom_ang": 3.0, "binding_energy_eV": {"r²SCAN": 289.51, "HSE06": 289.67, "PBEsol": 289.61}, "shifts": [{"from": "free Ti(C5Me5)(OMe)3's C bonded to 3 C and Ti", "eV": {"r²SCAN": -0.06, "HSE06": -0.03, "PBEsol": -0.08}, "initial-state_part_in_r²SCAN_eV": 0.6, "final-state_part_in_r²SCAN_eV": -0.66}], "in_r²SCAN": {"bader_charge_without_and_with_the_hole_e": [-0.23, -1.17], "species'_gain_of_bader_electrons_with_the_hole": 0.12, "correction_for_the_hole's_images_already_included_eV": 2.31}}, {"line": "C 1s", "atom": "C8", "which_is": "C in C12H21O5Ti, bonded to 3 C and Ti", "atoms_like_it_with_itself": 2, "bond_lengths_ang": {"C": [1.38, 1.49, 1.52], "Ti": [2.65]}, "height_over_the_clean_face's_outermost_heavy_atom_ang": 3.1, "binding_energy_eV": {"r²SCAN": 289.92, "HSE06": 290.12, "PBEsol": 289.98}, "shifts": [{"from": "free Ti(C5Me5)(OMe)3's C bonded to 3 C and Ti", "eV": {"r²SCAN": 0.36, "HSE06": 0.42, "PBEsol": 0.29}, "initial-state_part_in_r²SCAN_eV": 1.22, "final-state_part_in_r²SCAN_eV": -0.86}], "in_r²SCAN": {"bader_charge_without_and_with_the_hole_e": [-0.12, -1.21], "species'_gain_of_bader_electrons_with_the_hole": 0.12, "range_of_the_like_atoms'_initial-state_shifts_from_this_one_eV": [0.0, 0.34], "correction_for_the_hole's_images_already_included_eV": 2.32}}, {"line": "C 1s", "atom": "C9", "which_is": "C in C12H21O5Ti, bonded to 3 H and C", "atoms_like_it_with_itself": 4, "bond_lengths_ang": {"H": [1.09, 1.09, 1.09], "C": [1.51]}, "height_over_the_clean_face's_outermost_heavy_atom_ang": 1.3, "binding_energy_eV": {"r²SCAN": 290.24, "HSE06": 290.28, "PBEsol": 290.17}, "shifts": [{"from": "free Ti(C5Me5)(OMe)3's C bonded to 3 H and C", "eV": {"r²SCAN": -0.09, "HSE06": -0.09, "PBEsol": -0.15}, "initial-state_part_in_r²SCAN_eV": 0.6, "final-state_part_in_r²SCAN_eV": -0.69}], "in_r²SCAN": {"bader_charge_without_and_with_the_hole_e": [-0.03, -1.13], "species'_gain_of_bader_electrons_with_the_hole": 0.05, "range_of_the_like_atoms'_initial-state_shifts_from_this_one_eV": [-0.19, 0.3], "correction_for_the_hole's_images_already_included_eV": 2.23}}, {"line": "C 1s", "atom": "C10", "which_is": "C in C12H21O5Ti, bonded to 3 H and C", "atoms_like_it_with_itself": 1, "bond_lengths_ang": {"H": [1.09, 1.09, 1.1], "C": [1.49]}, "height_over_the_clean_face's_outermost_heavy_atom_ang": 4.6, "binding_energy_eV": {"r²SCAN": 291.09, "HSE06": 291.19, "PBEsol": 291.0}, "shifts": [{"from": "free Ti(C5Me5)(OMe)3's C bonded to 3 H and C", "eV": {"r²SCAN": 0.76, "HSE06": 0.81, "PBEsol": 0.69}, "initial-state_part_in_r²SCAN_eV": 1.3, "final-state_part_in_r²SCAN_eV": -0.54}], "in_r²SCAN": {"bader_charge_without_and_with_the_hole_e": [0.03, -1.12], "species'_gain_of_bader_electrons_with_the_hole": 0.11, "correction_for_the_hole's_images_already_included_eV": 2.43}}, {"line": "O 1s", "atom": "O11", "which_is": "surface O bonded to Si, and to Ti of the species", "atoms_like_it_with_itself": 1, "bond_lengths_ang": {"Si": [1.62], "species Ti": [1.82]}, "height_over_the_clean_face's_outermost_heavy_atom_ang": -0.2, "binding_energy_eV": {"r²SCAN": 536.86, "HSE06": 536.87, "PBEsol": 536.87}, "shifts": [{"from": "the substrate's own line", "eV": {"r²SCAN": -1.11, "HSE06": -1.08, "PBEsol": -1.07}, "initial-state_part_in_r²SCAN_eV": -0.12, "final-state_part_in_r²SCAN_eV": -0.99}], "in_r²SCAN": {"bader_charge_without_and_with_the_hole_e": [-1.41, -0.83], "correction_for_the_hole's_images_already_included_eV": 2.16}}], "agreement_of_the_functionals": {"shifts_whose_sign_they_agree_on": 12, "shifts_whose_sign_they_disagree_on": 0, "other_shifts_within_0.1_eV_of_zero_in_one_or_more": 2, "their_mean_span": "0.11 eV, or 7% of the shifts' mean size"}, "clean_face's_top_atoms'_binding_energies_in_r²SCAN_eV": ["O bonded to H and Si, 0.3 Å deep: 538.52", "O bonded to 2 Si, 1.3 Å deep: 538.13", "O bonded to 2 Si, 1.9 Å deep: 538.04", "O bonded to 2 Si, 2.9 Å deep: 537.98"], "structure": {"about": "In Å, with z along the outward normal. The atoms with lines are numbered, and the rest of the species and the slab's nearest atoms follow.", "cell_ang": [[12.857, 0.0, 0.0], [-2.052, 12.692, 0.0], [0.0, 0.0, 24.0]], "atoms": ["Ti1 0.00 0.00 0.00", "O2 1.59 -0.90 0.15", "C3 2.49 -1.74 0.85", "O4 -3.79 -0.30 2.16", "O5 -3.40 -1.39 3.00", "C6 -2.82 -0.33 1.07", "C7 -1.54 0.38 1.50", "C8 -1.00 -1.88 1.59", "C9 -2.70 -2.65 -0.23", "C10 0.34 -0.32 3.13", "O11 -0.67 -0.30 -1.67", "C -0.73 -0.65 2.14", "C -0.33 -3.18 1.81", "C -2.41 -1.85 1.02", "C -3.58 0.26 -0.09", "C -1.68 1.77 2.07", "H -0.13 0.16 3.99", "H 1.07 0.39 2.74", "H 0.87 -1.21 3.48", "H 0.53 -3.10 2.46", "H 0.00 -3.62 0.86", "H -1.04 -3.89 2.25", "H -3.77 -2.61 -0.46", "H -2.42 -3.69 -0.08", "H -2.14 -2.26 -1.07", "H -2.94 0.31 -0.97", "H -4.46 -0.34 -0.32", "H -3.90 1.27 0.15", "H -2.39 1.79 2.91", "H -2.03 2.47 1.32", "H -0.72 2.15 2.43", "C 1.75 2.44 0.43", "O 0.64 1.71 -0.06", "H 1.47 2.99 1.34", "H 2.07 3.17 -0.32", "H 2.59 1.77 0.65", "H 2.35 -2.77 0.55", "H 2.35 -1.65 1.93", "H 3.51 -1.44 0.60", "O -3.27 -2.44 2.05", "Si -0.62 -0.81 -3.21", "H 2.62 -0.18 -0.98", "H -0.30 2.82 -0.95", "O -3.40 1.02 -3.40", "O -9.53 -3.33 -1.76", "O 3.37 0.31 -1.37", "O -2.12 -1.22 -3.67", "O -6.16 -3.04 -1.48", "O 0.26 -2.15 -3.31", "O -0.01 0.32 -4.19", "O -4.61 -1.30 -2.81", "O -0.86 3.48 -1.41", "H -2.98 3.15 -1.55", "O -3.91 3.12 -1.84", "H -8.64 -3.09 -1.47", "H -5.95 -3.97 -1.42", "O -2.51 -6.21 -1.47", "Si -3.57 -0.54 -3.80", "O -0.88 -4.51 -2.81", "O 1.99 1.75 -3.18", "Si -5.87 -2.30 -2.90", "Si -2.16 -5.50 -2.90", "O 0.84 5.10 -2.78", "Si -4.18 2.43 -3.29"]}, "run_times": ["the ground state of a slab in VASP, in PBEsol and then r²SCAN and then HSE06, with its answer to a field (150 atoms): 1,515 s on 16 vCPUs (Intel Xeon).", "a core hole of a slab in VASP, in PBEsol and then r²SCAN and then HSE06, 11 runs (150 atoms): 1,039 to 1,764 s each on 16 vCPUs (AMD EPYC, Intel Xeon)."]}